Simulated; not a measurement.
{"material": "amorphous Hf₅₃Sr₃₀Sc₁₇ oxide", "nominal_atomic_percent": {"Hf": 20.27, "O": 61.76, "Sc": 6.5, "Sr": 11.47}, "how_its_cells_were_made": "The learned potential PET-MAD-S 1.6 cooled 6 melts of about 99 atoms (starting temperature 4200 to 4400 K) at 93 to 97 K/ps, with its pressure corrected to DFT's, to 45% of their starting temperature, and then to 300 K in a few ps. VASP, in r²SCAN+rVV10 without spin, then relaxed each glass's atoms and volume at 0 K. Springs kept the hot anions from pairing. So fast a quench leaves more disorder than a real glass has, and the composition may really crystallise or unmix.", "cell": "Number 6 of 6. One cell's values scatter about the glass's.", "atoms_in_the_cell": {"Hf": 20, "O": 60, "Sc": 6, "Sr": 11}, "structure": {"method": "A learned potential's quench, last relaxed in r²SCAN+rVV10 by our DFT code.", "cubic_cell_side_angstrom": 11.049, "positions_angstrom": {"Hf": [[4.64, 10.2, 1.79], [1.14, 3.77, 9.82], [10.28, 5.09, 6.56], [6.49, 6.27, 6.8], [1.91, 2.88, 5.39], [6.35, 0.2, 10.23], [1.14, 1.0, 3.0], [7.71, 8.4, 9.29], [2.44, 6.26, 7.05], [2.58, 0.51, 10.79], [4.53, 0.41, 4.71], [4.92, 3.77, 5.9], [10.09, 1.06, 6.52], [7.18, 5.4, 1.13], [10.03, 8.56, 7.18], [5.27, 7.4, 10.68], [6.85, 1.31, 6.92], [9.24, 11.01, 3.41], [2.13, 6.12, 0.69], [0.57, 9.08, 1.4]], "O": [[10.63, 2.55, 10.22], [3.51, 2.61, 6.84], [0.84, 3.0, 3.62], [5.58, 5.42, 11.0], [1.25, 4.66, 6.13], [2.84, 7.03, 5.23], [8.8, 4.92, 0.14], [0.88, 10.28, 10.74], [0.24, 7.02, 6.69], [9.61, 7.78, 9.09], [2.71, 1.28, 4.3], [3.26, 5.83, 2.25], [1.34, 10.01, 2.97], [2.36, 2.07, 9.47], [3.32, 10.76, 6.25], [6.63, 3.75, 2.14], [6.43, 3.29, 7.45], [7.69, 9.6, 3.47], [8.59, 1.18, 8.0], [3.46, 3.99, 4.54], [4.48, 5.46, 7.12], [5.0, 1.05, 2.76], [5.41, 8.29, 1.48], [9.66, 9.19, 1.85], [8.06, 10.06, 10.28], [5.68, 9.24, 9.86], [8.32, 1.66, 2.94], [6.6, 10.64, 1.27], [0.76, 7.6, 10.78], [7.32, 1.86, 10.88], [6.16, 7.07, 8.69], [8.02, 9.07, 7.43], [2.54, 8.03, 7.92], [5.98, 10.69, 5.97], [2.23, 4.97, 8.61], [5.84, 2.1, 5.18], [10.48, 0.7, 1.92], [9.67, 3.11, 6.46], [8.37, 0.51, 5.45], [9.94, 5.23, 4.59], [10.79, 0.52, 4.61], [9.59, 8.94, 5.27], [3.01, 9.65, 0.73], [5.7, 0.67, 8.4], [2.12, 1.59, 1.37], [8.44, 5.93, 7.02], [10.78, 10.34, 7.51], [4.29, 9.71, 3.71], [4.58, 0.7, 0.14], [1.0, 1.69, 6.79], [0.8, 7.25, 2.24], [10.57, 4.92, 8.78], [0.42, 5.0, 0.34], [7.49, 7.37, 0.01], [6.24, 5.11, 5.12], [3.34, 7.19, 10.47], [2.95, 10.51, 9.04], [6.19, 7.88, 5.76], [7.47, 6.75, 2.55], [2.75, 4.26, 0.06]], "Sc": [[7.55, 8.81, 1.57], [10.22, 6.2, 10.27], [2.65, 0.96, 7.69], [6.72, 1.71, 1.81], [7.49, 9.47, 5.46], [2.14, 8.75, 9.75]], "Sr": [[1.45, 5.59, 3.86], [10.12, 3.13, 1.43], [3.79, 3.36, 2.13], [9.55, 7.3, 3.57], [4.88, 7.08, 3.73], [8.52, 3.43, 9.07], [1.79, 9.23, 5.21], [9.98, 0.3, 9.99], [8.04, 3.6, 4.47], [4.38, 3.95, 9.23], [4.72, 9.31, 7.57]]}}, "density": {"method": "The volume that VASP's r²SCAN+rVV10 gave after the learned potential's quench.", "known_error": "It was 4% from the measured density (root mean square) in 45 oxide glasses and dense films.", "g_per_cm3": 7.1}, "thermal_conductivity": {"method": "Calculated by the harmonic theory of Allen and Feldman, in r²SCAN+rVV10 without spin, by our plane-wave PAW DFT code. That relaxed the cell's atoms again at its volume, to 0.003 eV/Å, and found its force constants by perturbation theory, at 500 eV and Γ. They were interpolated to 4×4×4 wavevectors, with the long-ranged forces of the Born charges. A mode's diffusivity sums its couplings to the others by the heat flux, and we gave that sum's delta function a Gaussian's standard deviation of 1 meV, which is four spacings of the lower half of the modes. The modes have Bose–Einstein statistics, and the structure is frozen at every temperature. Anharmonicity, the long free paths of sound waves, any electrons' heat and a film's interfaces are left out.", "known_error": "It usually reads low, and it failed its check on films. For about 55 bulk oxide glasses at room temperature, it gave a median 0.8 of the measured value, and 0.65 to 1.1 for eight in ten. About a quarter of those were measured as diffusivities, which we multiplied by our own heat capacities. For 19 oxide and nitride films the median was 0.8 too, but that range was 0.5 to 1.6, and it predicted the changes between one laboratory's films no better than assuming none. In–Zn and In–Ga–Zn oxides read 0.45 to 0.75, and no oxide of Hf or Zr could be checked. Other temperatures are nearly unchecked, and the cold values can be much lower still, as Si₃N₄'s was at 100 K.", "at_300_k_w_per_m_k": 0.711, "along_x_y_and_z_at_300_k_w_per_m_k": [0.699, 0.725, 0.709], "by_temperature_w_per_m_k": {"100 K": 0.38, "150 K": 0.507, "200 K": 0.6, "250 K": 0.665, "300 K": 0.711, "400 K": 0.768, "500 K": 0.798, "600 K": 0.817}}, "dielectric_response": {"method": "Perturbation theory in r²SCAN+rVV10 by our DFT code, on a shifted 2×2×2 mesh, with the ions' part from the harmonic modes at Γ. One soft mode can dominate that part in a cell.", "known_error": "These weren't themselves checked against measurements. In 356 oxide cells both constants were a median 2% above those of a method in VASP, whose static constant erred by about 25% against measured oxides. That one was 1.6 to 1.8 times too high for five of nine films with much La or Zr, and only 0.4 to 0.6 of the four highest measured constants, those of Nb₂O₅, SrTa₂O₆, LaLuO₃ and a bismuth borate.", "electronic_dielectric_constant": 3.9, "static_dielectric_constant": 17.5, "mean_born_charges_e": {"Hf": 4.67, "O": -2.41, "Sc": 3.78, "Sr": 2.57}}, "run_times": ["r²SCAN+rVV10 relaxation, perturbation theory with a field and Allen–Feldman sums in our DFT code (97 atoms): 814 s on 16 vCPUs (AMD EPYC)."]}